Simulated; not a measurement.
{"formula": "C6HCl6N", "space_group": "Pbcm", "property": "effective masses", "method": {"name": "r²SCAN+rVV10 without spin–orbit coupling or phonons, as the bare bands' conductivity masses, averaged over each edge's carriers at 300 K", "program": "The DFT code and BoltzTraP2 26.3.1", "known_error": "We have no test on crystals of molecules or on bands as narrow as its electrons', whose masses depend strongly on the functional, and whose real carriers often hop as small polarons."}, "notes": ["A carrier's mass is the harmonic mean over directions.", "The distance to the next band is the least at one k-point, among the states within 0.1 eV of the edge.", "Values are capped at 50 mₑ. A heavier mass is only rough, and the interpolation's noise can make it far too light.", "Coordinates of k are in the reciprocal axes of the conventional cell.", "The remaining notes are on the crystal's structure and ground state.", "In a crystal of molecules, the gap in r²SCAN+rVV10 was typically 35 to 45% narrower than by G₀W₀ in our tests."], "structure": {"cell": {"a": 8.214, "b": 16.797, "c": 7.023}, "sites": [["C", "4d", 0.0735, 0.1381, 0.25], ["C", "4d", 0.0865, 0.0026, 0.25], ["C", "4d", 0.2427, 0.1452, 0.25], ["C", "4d", 0.2578, 0.0015, 0.25], ["C", "4d", 0.3333, 0.0756, 0.25], ["C", "4d", 0.3578, 0.9257, 0.25], ["H", "4d", 0.4645, 0.0798, 0.25], ["N", "4d", 0, 0.0685, 0.25], ["Cl", "4d", 0.0287, 0.4164, 0.25], ["Cl", "4d", 0.0477, 0.7214, 0.25], ["Cl", "4d", 0.3384, 0.2358, 0.25], ["Cl", "4d", 0.4283, 0.4447, 0.25], ["Cl", "8e", 0.3139, 0.6326, 0.5428]], "relaxed_in": "r²SCAN+rVV10", "starting_structure": "a measured one from the Crystallography Open Database"}, "values": {"electron_mass_mₑ": 4.8, "electron_masses_by_direction_mₑ": {"along b": 1.9, "along a": 20, "along c": 21}, "electron_density_of_states_mass_mₑ": 7.0, "effective_density_of_conduction_states_at_300_K_per_cm3": 4.7e+20, "conduction_bottom_at": "zone-boundary point k = (0.5, 0, 0)", "distance_to_the_next_conduction_band_eV": 0.0, "hole_mass_mₑ": 2.2, "hole_masses_by_direction_mₑ": {"along b": 1.3, "along c": 1.7, "along a": "over 50"}, "hole_density_of_states_mass_mₑ": 3.7, "effective_density_of_valence_states_at_300_K_per_cm3": 1.8e+20, "valence_top_at": "zone-boundary point k = (0.5, 0, 0)", "distance_to_the_next_valence_band_eV": 0.0}, "ground_state": {"method": "r²SCAN+rVV10", "program": "dft", "energy_above_hull_meV_per_atom": 133, "magnetic_order": "none"}, "notes_on_the_results": {"notes": ["Holes, whose edge lies at the zone-boundary point k = (0.5, 0, 0): 1.32 mₑ along b, 1.74 along c and over 200 along a, with a harmonic mean of 2.24. Their density-of-states mass, with all bands and valleys, is 3.71 mₑ. At the edge's own wavevector, the next band lies 0.23 eV lower. Among the states within 0.1 eV of the edge, that vertical distance falls to zero.", "The remaining notes are on the crystal's structure and ground state.", "Its volume ends 6% smaller than in the measured structure from which it began. The calculation leaves out thermal and zero-point expansion."]}, "run_times": {"this_property": ["r²SCAN+rVV10 single point with band energies, 7 runs (56 atoms, 12 k-points): from 10 s (bands at 2 k-points) to 3.3 min (bands at 320 k-points) on 16 vCPUs, summing to 8.8 min.", "BoltzTraP2, band interpolation and Boltzmann transport (56 atoms, 12 bands, 468 irreducible k-points): 6 s on 4 vCPUs (AMD EPYC).", "Together these used 2.4 vCPU-hours."]}}